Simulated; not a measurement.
{"material": "amorphous SiO₂/largely crystalline HfO₂ with an oxide layer of 75% Y and 25% Rb", "family": "dipole layers between amorphous silica and largely crystalline hafnia", "design": {"dopant": "Y", "codopant": "Rb", "share": 25}, "added_cations_1e14_per_cm2": {"Rb": 1.81, "Y": 5.44}, "method": "Learned potentials made this structure. NEP89 quenched the two films, and PET-MAD relaxed them, and then, with every mass set to 25 u, melted the middle of the stack at 5000 K, held it at 3200 K for 4.5 ps, cooled it to 1400 K in 9 ps and then to 100 K, and relaxed it. r²SCAN at 500 eV (PAW, Γ point, dipole correction) then relaxed it for up to 12 steps, towards 0.12 eV/Å. Atoms tagged 0 stayed where the potentials put them, and those tagged 2 moved as one body. The undoped stacks' and crystalline oxides' values were calculated beforehand in the DFT code, with the same PAW files. A threshold shift is the vacuum step of a blank, which is the same stack with a layer of HfO₂, less this stack's.", "check_against_measurements": "This method missed its check: for six elements, differences between mean shifts were 0.32 V off, where 0.25 was allowed and predicting no change gives 0.44. That supports a large change's direction, and not its size. The other quantities are unchecked. No measured shift was compared for Rb. Measured with Y alone, in other stacks: −0.14 V for 0.1 nm of its oxide, and −0.22 V for 0.7 nm (Zheng et al., IEEE Transactions on Electron Devices, 2022).", "limits": "There is no silicon channel, gate metal or fixed charge, and the layer was put at the interface by hand. The potentials have no explicit long-range electrostatics. PET-MAD's energies favour large dipoles more than r²SCAN's do, so it probably exaggerates differences between layers. The slab's free faces can set its gap. The melt's height is fixed by an assumed volume for each oxide, which the added thickness mostly repeats.", "note": "This is one small glass. Its step scatters from glass to glass by 0.6 to 1.2 V, depending on the layer, so only the mean of many is a prediction. A state's shares are as the DFT code divides it among the atoms, and another division would give other shares.", "zero_of_the_shifts": "The blank only adds HfO₂ to HfO₂, which should shift nothing, yet its vacuum step lies 0.26 ± 0.05 V from that of the stack with no layer, for an unknown cause. So the zero of these shifts is unsure by about that much, and those from the blank were mostly more negative than the measured ones.", "threshold_shift_of_all_cells_V": {"mean": -1.014, "standard_error": 0.09, "cells": 125, "mean_from_the_stack_with_no_layer": -0.749}, "r2SCAN": {"vacuum_step_hafnia_less_silica_eV": -0.076, "slab_gap_eV": 4.046, "highest_filled_state_shares": {"O": 0.95, "Si": 0.0, "Hf": 0.04, "Rb": 0.0, "Y": 0.0}, "lowest_empty_state_shares": {"O": 0.68, "Si": 0.26, "Hf": 0.01, "Rb": 0.01, "Y": 0.04}, "threshold_shift_V": -0.658, "largest_force_left_eV_per_angstrom": 0.096, "dopants": {"Rb": {"effective_coordination_number": 6.97, "oxygen_bond_angstrom": 3.038, "share_of_its_oxygens_on_Si": 0.6, "share_of_its_oxygens_on_Hf": 0.4}, "Y": {"effective_coordination_number": 5.26, "oxygen_bond_angstrom": 2.264, "share_of_its_oxygens_on_Si": 0.3, "share_of_its_oxygens_on_Hf": 0.65}}, "Si_O_Si_bridges": 45, "oxygens_on_one_Si": 6, "O_O_bonds": 0}, "structure_from_the_learned_potentials": {"cell_angstrom": [10.5, 10.5, 29.0], "elements": "O O Si O O O O O O O Si O O O Si Si O O Si Si O O Si Si O O Si O Si Si O Si Si Si Si Si O Si Si O Si O Si O O O O O Si O O O O O O Si O O O O O O O Si O O Si O O O O O O Hf Hf Hf O O O Hf O O O O O Hf O O O Hf Hf Hf O O O Hf O O O O O Hf O O O O O O O Hf O O O O Hf O Hf O O Hf Hf O O O Hf O O O O O Hf O Hf Hf Hf Hf O Hf O O O Hf O Hf Rb Y O O O Y O Y O Y O O Y Rb Y O O O", "tags": "101000101101001011110110100000111000111111111010111100001000001000010111221122212111221111121222212112122121221211111212211122222221111211122221111111111111111111", "positions_angstrom": [[8.404, 8.841, 9.894], [10.096, 2.97, 5.973], [0.951, 9.753, 11.158], [10.276, 7.886, 8.096], [8.275, 9.634, 7.453], [0.673, 5.413, 7.215], [8.45, 5.016, 10.216], [6.567, 9.819, 5.308], [0.601, 5.913, 9.567], [0.816, 0.692, 11.918], [7.968, 6.648, 6.322], [6.077, 6.23, 13.472], [10.433, 0.871, 7.517], [6.603, 4.826, 8.314], [6.163, 6.998, 12.069], [10.237, 1.318, 5.963], [4.73, 3.537, 13.024], [7.088, 0.869, 14.532], [7.622, 1.049, 13.042], [1.812, 5.07, 10.916], [8.426, 7.992, 5.466], [4.045, 2.016, 11.021], [5.332, 2.802, 11.756], [3.906, 7.888, 7.872], [2.673, 6.523, 10.804], [9.047, 0.356, 5.338], [1.273, 0.52, 8.348], [5.052, 3.951, 6.492], [8.095, 9.594, 5.84], [8.754, 8.41, 8.405], [6.126, 3.664, 10.624], [3.466, 7.924, 10.902], [3.247, 2.579, 9.714], [2.573, 0.771, 5.809], [4.541, 2.48, 6.943], [5.128, 10.182, 5.973], [2.404, 9.063, 11.489], [0.086, 1.355, 13.241], [8.576, 8.89, 11.502], [7.636, 7.739, 12.137], [6.828, 4.924, 9.922], [4.776, 7.926, 11.899], [1.135, 4.351, 13.861], [2.806, 4.106, 10.036], [1.921, 4.962, 12.565], [2.347, 10.496, 7.244], [6.424, 1.671, 12.152], [4.578, 6.407, 7.723], [9.917, 4.568, 9.742], [0.383, 4.041, 10.904], [6.177, 6.216, 10.639], [9.058, 1.868, 13.008], [7.896, 7.128, 7.891], [5.435, 1.147, 6.655], [3.135, 2.264, 6.147], [9.962, 4.317, 6.935], [8.035, 10.204, 12.217], [4.354, 2.448, 8.55], [2.32, 7.533, 7.633], [6.473, 6.124, 5.965], [8.878, 5.3, 6.212], [1.109, 0.936, 5.128], [3.977, 8.396, 9.416], [0.96, 6.769, 8.108], [9.624, 3.639, 8.382], [4.681, 8.892, 6.858], [5.628, 5.337, 7.116], [1.939, 1.754, 9.19], [3.78, 10.468, 5.049], [10.216, 8.806, 11.69], [0.897, 2.703, 13.754], [0.887, 9.965, 9.539], [5.878, 5.601, 21.94], [7.133, 2.099, 23.522], [8.784, 3.833, 18.602], [6.108, 2.025, 19.828], [8.601, 5.603, 22.127], [5.879, 2.099, 21.94], [5.841, 0.35, 23.896], [3.451, 7.161, 17.7], [5.839, 7.356, 23.896], [2.196, 2.356, 18.023], [2.043, 3.842, 20.154], [6.237, 4.068, 15.604], [0.586, 3.851, 23.888], [9.717, 7.351, 22.415], [2.199, 5.341, 18.052], [9.991, 7.331, 20.29], [7.215, 3.852, 19.928], [3.442, 0.487, 17.84], [8.716, 0.258, 18.594], [7.135, 9.098, 23.522], [7.213, 0.303, 20.017], [3.353, 2.102, 22.136], [5.882, 9.096, 21.938], [9.716, 3.851, 22.414], [0.587, 0.35, 23.889], [7.253, 7.302, 19.907], [8.603, 9.1, 22.128], [4.332, 9.033, 18.182], [7.454, 9.079, 18.174], [4.465, 7.354, 22.426], [10.098, 9.012, 18.339], [8.283, 7.349, 23.945], [3.028, 3.851, 23.948], [4.798, 7.359, 20.314], [5.84, 3.853, 23.897], [10.096, 5.618, 18.408], [8.28, 3.851, 23.94], [1.878, 9.1, 23.522], [9.995, 3.862, 20.278], [0.586, 7.351, 23.889], [4.538, 0.679, 16.207], [10.059, 2.077, 18.452], [6.097, 5.638, 19.8], [4.804, 2.276, 18.229], [0.98, 2.038, 19.845], [0.629, 5.595, 21.932], [4.697, 5.513, 18.362], [1.879, 5.599, 23.52], [7.135, 5.601, 23.521], [2.02, 7.44, 19.574], [4.732, 0.362, 20.184], [7.504, 2.024, 18.131], [9.716, 0.352, 22.416], [3.351, 9.104, 22.136], [3.027, 0.352, 23.951], [3.352, 5.603, 22.134], [0.626, 2.099, 21.934], [8.282, 0.35, 23.943], [4.467, 0.352, 22.427], [10.001, 0.314, 20.291], [8.711, 7.332, 18.493], [0.899, 9.07, 19.894], [5.887, 9.075, 19.742], [4.468, 3.854, 22.425], [7.596, 5.558, 17.966], [3.492, 3.855, 18.732], [4.302, 6.768, 16.008], [0.628, 9.096, 21.934], [8.599, 2.1, 22.128], [1.88, 2.101, 23.52], [3.025, 7.351, 23.949], [0.97, 5.66, 19.856], [6.202, 8.803, 15.556], [0.695, 5.732, 16.421], [1.713, 7.627, 16.646], [2.198, 4.513, 15.104], [4.726, 3.807, 20.345], [4.538, 5.076, 14.591], [1.767, 0.076, 16.797], [8.101, 5.251, 15.598], [9.392, 3.813, 16.555], [6.263, 1.985, 16.24], [9.32, 0.363, 16.649], [9.225, 7.167, 16.341], [0.387, 1.855, 16.381], [3.517, 0.623, 13.566], [0.18, 9.172, 16.128], [10.301, 5.142, 14.344], [2.01, 0.242, 19.615], [0.313, 0.337, 14.463]]}, "structure_after_r2SCAN": {"cell_angstrom": [10.5, 10.5, 29.0], "elements": "O O Si O O O O O O O Si O O O Si Si O O Si Si O O Si Si O O Si O Si Si O Si Si Si Si Si O Si Si O Si O Si O O O O O Si O O O O O O Si O O O O O O O Si O O Si O O O O O O Hf Hf Hf O O O Hf O O O O O Hf O O O Hf Hf Hf O O O Hf O O O O O Hf O O O O O O O Hf O O O O Hf O Hf O O Hf Hf O O O Hf O O O O O Hf O Hf Hf Hf Hf O Hf O O O Hf O Hf Rb Y O O O Y O Y O Y O O Y Rb Y O O O", "tags": "101000101101001011110110100000111000111111111010111100001000001000010111221122212111221111121222212112122121221211111212211122222221111211122221111111111111111111", "positions_angstrom": [[8.399, 8.837, 9.881], [10.096, 2.97, 5.973], [0.985, 9.695, 11.086], [10.276, 7.886, 8.096], [8.275, 9.634, 7.453], [0.673, 5.413, 7.215], [8.453, 4.989, 10.228], [6.567, 9.819, 5.308], [0.602, 5.912, 9.566], [0.831, 0.672, 11.74], [7.968, 6.648, 6.322], [6.131, 6.14, 13.361], [10.433, 0.871, 7.517], [6.603, 4.826, 8.314], [6.198, 6.978, 12.012], [10.237, 1.318, 5.963], [4.826, 3.382, 13.041], [7.233, 0.897, 14.385], [7.711, 1.051, 12.887], [1.848, 5.084, 10.811], [8.426, 7.992, 5.466], [4.022, 2.011, 11.0], [5.362, 2.719, 11.712], [3.906, 7.888, 7.872], [2.718, 6.537, 10.668], [9.047, 0.356, 5.338], [1.273, 0.52, 8.348], [5.052, 3.951, 6.492], [8.095, 9.594, 5.84], [8.754, 8.41, 8.405], [6.113, 3.671, 10.621], [3.512, 7.923, 10.862], [3.237, 2.574, 9.694], [2.573, 0.771, 5.809], [4.541, 2.48, 6.943], [5.128, 10.182, 5.973], [2.435, 9.033, 11.46], [0.127, 1.367, 13.052], [8.635, 8.836, 11.474], [7.674, 7.71, 12.113], [6.833, 4.91, 9.915], [4.813, 7.91, 11.866], [1.242, 4.316, 13.701], [2.818, 4.12, 9.914], [2.046, 4.957, 12.435], [2.347, 10.496, 7.244], [6.484, 1.574, 11.969], [4.578, 6.407, 7.723], [9.918, 4.55, 9.748], [0.427, 4.015, 10.857], [6.199, 6.241, 10.562], [9.116, 1.912, 12.77], [7.896, 7.128, 7.891], [5.435, 1.147, 6.655], [3.135, 2.264, 6.147], [9.962, 4.317, 6.935], [8.16, 10.165, 12.181], [4.354, 2.448, 8.55], [2.32, 7.533, 7.633], [6.473, 6.124, 5.965], [8.878, 5.3, 6.212], [1.109, 0.936, 5.128], [4.02, 8.436, 9.391], [0.96, 6.769, 8.108], [9.624, 3.639, 8.382], [4.681, 8.892, 6.858], [5.628, 5.337, 7.116], [1.926, 1.754, 9.18], [3.78, 10.468, 5.049], [10.274, 8.717, 11.612], [0.978, 2.684, 13.561], [0.928, 9.895, 9.47], [6.078, 5.517, 21.693], [7.333, 2.015, 23.275], [8.947, 3.762, 18.386], [6.272, 1.959, 19.595], [8.801, 5.519, 21.88], [6.079, 2.016, 21.693], [6.041, 0.266, 23.65], [3.592, 7.109, 17.517], [6.039, 7.272, 23.649], [2.347, 2.291, 17.786], [2.228, 3.767, 19.929], [6.361, 4.056, 15.477], [0.786, 3.768, 23.641], [9.917, 7.268, 22.168], [2.342, 5.271, 17.824], [10.176, 7.264, 20.046], [7.4, 3.787, 19.707], [3.597, 0.424, 17.593], [8.88, 0.191, 18.387], [7.335, 9.014, 23.275], [7.388, 0.244, 19.798], [3.553, 2.018, 21.889], [6.081, 9.013, 21.691], [9.915, 3.768, 22.167], [0.787, 0.267, 23.642], [7.429, 7.233, 19.693], [8.803, 9.017, 21.881], [4.476, 8.98, 17.948], [7.6, 9.015, 17.957], [4.665, 7.27, 22.179], [10.251, 8.955, 18.112], [8.482, 7.266, 23.698], [3.227, 3.768, 23.701], [4.969, 7.283, 20.043], [6.039, 3.77, 23.65], [10.242, 5.553, 18.19], [8.48, 3.768, 23.693], [2.078, 9.016, 23.275], [10.193, 3.788, 20.03], [0.785, 7.267, 23.642], [4.715, 0.597, 15.978], [10.216, 2.013, 18.229], [6.27, 5.567, 19.545], [4.95, 2.202, 17.992], [1.156, 1.968, 19.604], [0.829, 5.512, 21.685], [4.847, 5.441, 18.113], [2.079, 5.515, 23.273], [7.334, 5.518, 23.274], [2.191, 7.368, 19.345], [4.906, 0.293, 19.941], [7.663, 1.966, 17.922], [9.916, 0.268, 22.169], [3.551, 9.02, 21.889], [3.226, 0.268, 23.704], [3.551, 5.519, 21.887], [0.826, 2.015, 21.687], [8.482, 0.266, 23.696], [4.667, 0.268, 22.18], [10.192, 0.24, 20.05], [8.875, 7.276, 18.288], [1.07, 8.994, 19.657], [6.055, 9.008, 19.503], [4.667, 3.77, 22.178], [7.741, 5.504, 17.759], [3.652, 3.788, 18.499], [4.406, 6.769, 15.794], [0.828, 9.013, 21.687], [8.799, 2.017, 21.881], [2.08, 2.017, 23.273], [3.225, 7.268, 23.702], [1.14, 5.578, 19.621], [6.334, 8.786, 15.363], [0.82, 5.705, 16.224], [1.841, 7.589, 16.476], [2.294, 4.427, 14.952], [4.911, 3.736, 20.088], [4.632, 5.01, 14.529], [1.938, 0.046, 16.488], [8.211, 5.228, 15.439], [9.527, 3.762, 16.329], [6.386, 1.972, 16.067], [9.469, 0.31, 16.448], [9.367, 7.122, 16.142], [0.525, 1.817, 16.166], [3.478, 0.513, 13.558], [0.315, 9.13, 15.916], [10.425, 5.139, 14.145], [2.173, 0.158, 19.333], [0.342, 0.331, 14.252]]}, "run_times": ["melt and quench of 2 cells with the learned potential PET-MAD, 64 runs (162 atoms): 2,376 to 4,956 s each on 4 vCPUs (AMD EPYC, Intel Xeon).", "r²SCAN relaxation, 126 runs (162 atoms): 130 to 880 s each on 16 vCPUs (AMD EPYC, Intel Xeon).", "HSE06 single point, 4 runs (162 atoms): 788 to 1,684 s each on 16 vCPUs (Intel Xeon)."]}